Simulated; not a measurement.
{"formula": "Ag2NiScF7", "space_group": "Imm2", "property": "band gap and magnetic moments under pressure", "method": {"name": "r²SCAN+U (U = 2.4 eV on Ni), from cells of slightly less and more volume with the shape and atoms relaxed, at 0 K", "program": "dft", "known_error": "In our tests of r²SCAN on nine mostly stiff crystals without moments, the gap's dE/d ln V was on average 1.0 eV from the measured one and its dE/dP 7 meV per GPa, though a soft crystal's error per GPa can be many times that, and those tests say nothing of a magnet's slopes."}, "notes": ["The remaining notes are on the crystal's structure and ground state.", "In our tests on five chlorides and bromides, the gap in r²SCAN with a U was up to 1.5 eV too narrow. We have tested no fluoride, whose gap may be several eV too narrow.", "r²SCAN+U can choose the wrong magnetic order, or give one to a crystal that really has none."], "caution": "Some of these results are doubtful; see the notes after them.", "structure": {"cell": {"a": 7.432, "b": 10.525, "c": 7.778}, "sites": [["Ag", "4c", 0.2421, 0, 0], ["Ag", "4d", 0, 0.2658, 0.2105], ["Ni", "4c", 0.2481, 0, 0.4618], ["Sc", "4d", 0, 0.2481, 0.7148], ["F", "2a", 0, 0, 0.371], ["F", "2b", 0, 0.5, 0.0482], ["F", "4d", 0, 0.1545, 0.944], ["F", "4d", 0, 0.3487, 0.4907], ["F", "8e", 0.1978, 0.1325, 0.6392], ["F", "8e", 0.1999, 0.3666, 0.7848]], "relaxed_in": "r²SCAN+U (U = 2.4 eV on Ni)", "starting_structure": "a calculated one from the Materials Cloud three-dimensional crystals database, as copied in the data set Massive Atomic Diversity"}, "values": {"gap_slope_with_pressure_meV_per_GPa": -34.8, "gap_slope_with_log_volume_eV": 2.46, "least_direct_gap_slope_with_log_volume_eV": 2.11, "log_moment_slope_with_log_volume": 0.0, "hydrostatic_bulk_modulus_GPa": 70.6}, "ground_state": {"method": "r²SCAN+U", "program": "dft", "energy_above_hull_meV_per_atom": 14, "band_gap_eV": 2.44, "magnetic_order": "antiferromagnetic"}, "notes_on_the_results": {"notes": ["With 2% less and more volume (steps of 0.02 in ln V), and the shape and atoms relaxed, in the same magnetic order, the pressure changes by +1.47 and −1.36 GPa, which is a bulk modulus of 70.6 GPa. Each 1% of volume changes a by 0.19%, b by 0.27% and c by 0.54%.", "The r²SCAN+U gap changes by −47 meV when squeezed and by +51 meV when stretched, so dE/d ln V is 2.46 eV and dE/dP is −34.8 meV per GPa.", "The least direct gap changes by −40 meV when squeezed and by +45 meV when stretched, so its dE/d ln V is 2.11 eV and its dE/dP is −29.9 meV per GPa.", "The integral of the spin density's size, which is 0.18 μB per atom, changes by 0.00% when squeezed and by 0.00% when stretched, so d ln m/d ln V is 0.00.", "Its elastic constants didn't settle whether the structure is mechanically stable, and these results are for it with its symmetry kept."]}, "run_times": {"this_property": ["r²SCAN+U relaxation in a fixed cell, 6 runs (22 atoms, 5×5×5 k-mesh, spin-polarised, 4 steps): 61 to 94 s each on 16 vCPUs (AMD EPYC), summing to 8.3 min.", "r²SCAN+U single point with band energies, 3 runs (22 atoms, 5×5×5 k-mesh, bands at 26 k-points, spin-polarised): 34 to 42 s each on 16 vCPUs (AMD EPYC), summing to 1.9 min.", "Together these used 2.7 vCPU-hours."]}}